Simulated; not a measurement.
{"formula": "Bi10Mo3O24", "space_group": "C2", "property": "large polarons", "method": {"name": "r²SCAN, by Fröhlich's model and Feynman's solution of it, from the band masses, the Born charges and the vibrations at Γ", "program": "dft", "known_error": "In our tests on six simple semiconductors and halides, the electrons' coupling lay within 20% of the value that follows from measurements in five (listed by Devreese, arXiv:cond-mat/0004497) and was half of it in CuCl (whose measured phonon we took from memory), and holes, edges of d or f bands and compounds of Pb, Bi or Po weren't tested."}, "notes": ["Spin–orbit coupling is left out. Where an edge is made of the levels of Bi, other than s levels, it can change that carrier's mass severalfold, and the other values change with the mass.", "Masses are in electron masses, at the polar phonons' energy from each band edge, and α is the Fröhlich coupling. The model leaves out short-range forces, which can trap a carrier whatever its α.", "Here k is in the reciprocal vectors of the cell that is given.", "The remaining notes are on the crystal's structure and ground state.", "With spin–orbit coupling a gap in r²SCAN is usually too narrow, so it needn't be nearer the real one than the gap without."], "caution": "The crystal's structure or ground state is in some doubt; see the notes after the results.", "structure": {"cell": {"a": 23.734, "b": 5.658, "c": 8.729, "beta": 95.89}, "sites": [["Bi", "4c", 0.0367, 0.0003, 0.324], ["Bi", "4c", 0.0759, 0.5, 0.5907], ["Bi", "4c", 0.1483, 0.4789, 0.2475], ["Bi", "4c", 0.1929, 0.9182, 0.5458], ["Bi", "4c", 0.2397, 0.4764, 0.8126], ["Mo", "2a", 0, 0.5169, 0], ["Mo", "4c", 0.1265, 0.9575, 0.9251], ["O", "2b", 0, 0.2047, 0.5], ["O", "2b", 0, 0.7186, 0.5], ["O", "4c", 0.0102, 0.3472, 0.8353], ["O", "4c", 0.06, 0.6987, 0.0512], ["O", "4c", 0.0757, 0.892, 0.7666], ["O", "4c", 0.1029, 0.2669, 0.405], ["O", "4c", 0.1086, 0.1364, 0.0813], ["O", "4c", 0.1084, 0.7557, 0.4247], ["O", "4c", 0.171, 0.7153, 0.9892], ["O", "4c", 0.1757, 0.1386, 0.8372], ["O", "4c", 0.1757, 0.5725, 0.6438], ["O", "4c", 0.222, 0.7493, 0.3478], ["O", "4c", 0.2231, 0.2642, 0.313]], "relaxed_in": "r²SCAN", "starting_structure": "a calculated one from the Materials Project"}, "values": {"electron_frohlich_coupling": null, "electron_polaron_binding_meV": null, "electron_polaron_mass_m_e": null, "hole_frohlich_coupling": 9.59, "hole_polaron_binding_meV": null, "hole_polaron_mass_m_e": null, "mean_longitudinal_polar_phonon_meV": 43}, "ground_state": {"method": "r²SCAN", "program": "dft", "energy_above_hull_meV_per_atom": 0, "magnetic_order": "none"}, "notes_on_the_results": {"notes": ["ε∞ is 5.14 and ε₀ is 31.5, and 1/ε∞ − 1/ε₀, as a mean over directions, is 0.162. The longitudinal polar modes that screen most lie between 13 and 105 meV. One mean stands for them only roughly.", "Electrons, at a point near k = (0.67, 0, 0.44): the conductivity mass is 3.4, and α uses ⟨√m⟩² = 3.6. Summed over the polar modes, α is 5.85, and with a mean phonon of 43 meV the length √(ħ/2mω) is 5.0 Å. The polaron is bound by 282 meV, and its mass is 40. With the band's anisotropy, the coupling adds to the polaron's mass, to first order, as α = 7.69 would in a round band. By direction and band, the masses run from about 1.8 to 18 or more, so one mass stands for them only roughly. The polaron's binding and mass are unsure, since so strongly coupled a carrier may well trap itself and hop, which a large polaron's model doesn't describe. Another valley at a point near k = (0.98, 0.44, 0.01), 0.11 eV further from the gap, is left out. None of these numbers for the electrons counts as a value, since in some directions their band turns back short of the energy at which its mass is fitted, so that the fitted masses jump from one direction to the next.", "Holes, at the zone-boundary point k = (1, 0, −0.5): the conductivity mass is 9.4, and α uses ⟨√m⟩² = 9.5. Summed over the polar modes, α is 9.59, and with a mean phonon of 43 meV the length √(ħ/2mω) is 3.1 Å. The polaron is bound by 540 meV, and its mass is 1200. With the band's anisotropy, the coupling adds to the polaron's mass, to first order, as α = 11.67 would in a round band. By direction and band, the masses run from about 3.2 to 28 or more, so one mass stands for them only roughly. The polaron's binding and mass count as no value, since so strongly coupled a carrier may well trap itself and hop, which a large polaron's model doesn't describe. Many carriers would lie further from the edge than the band was followed, so the conductivity mass and the polaron's mass are rough.", "Each band within 0.12 eV of an edge is calculated out to 0.4 Å⁻¹ from it, and interpolated smoothly between the calculated directions. The conductivity mass is from the carriers' mean squared speed in those bands, by Boltzmann's weights. Their kT is set to two fifths of the phonons' energy, so that a parabolic band's current would be carried at that energy.", "For the coupling and the range of masses, a band is taken as a parabola in each direction, which understates α and the polaron's mass where it flattens further out. Where it doesn't reach the phonons' energy, the parabola is fitted where it comes nearest to that, and is rough. In the coupling, a split-off band counts by its Boltzmann factor at 300 K, or is left out if it's over 0.04 eV away and flat in some direction. A polaron's mass is the conductivity mass times the factor that Feynman's whole solution gives for the ellipsoid that best fits its band.", "The remaining notes are on the crystal's structure and ground state.", "The ground state's band edges weren't searched for again with spin–orbit coupling, so its gap with that may be too wide.", "Without spin–orbit coupling, a wide gap in r²SCAN of an oxide of Bi is typically within about 10% of the measured edge of absorption."]}, "run_times": {"this_property": ["r²SCAN DFPT Γ-point phonons, permittivity and Born charges with their ground state (37 atoms, 25 k-points, 25-point k-mesh for the density and further k-points of its own for the field's response): 4.8 min on 16 vCPUs (AMD EPYC).", "r²SCAN DFPT Γ-point phonons with their ground state (37 atoms, 80 k-points): 26 min on 16 vCPUs (AMD EPYC).", "r²SCAN single point with band energies, 6 runs (37 atoms, 25 k-points): from 14 s (bands at 1 k-point) to 99 s (bands at 197 k-points) on 16 vCPUs (AMD EPYC), summing to 4.5 min.", "Together these used 9.4 vCPU-hours."]}}